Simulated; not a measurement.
{"formula": "ScMg8Pd6", "space_group": "R-3", "property": "Bader charges", "method": {"name": "r²SCAN, with Bader's analysis of the density", "program": "our DFT code", "known_error": "In our tests on over 100 crystals, our DFT code's and VASP's mean charges of an element differed by 0.01 e in the median, and by about 0.3 e at most, in perchlorates, where our DFT code's match a calculation with all the electrons."}, "notes": ["Sites are numbered by element in the order of the structure's list, and are given only where an element's atoms differ by 0.05 e or more.", "A Bader charge is not an oxidation state: in a salt it's usually smaller, and in an alloy it also counts how the atoms share the space.", "Our own script averages the atoms' charges, and gives any maximum of the density on a bond between two like atoms of a non-metal or metalloid to those atoms.", "Electrons between the atoms, as in an electride, count as an atom's unless the density has a maximum there."], "structure": {"cell": {"a": 7.75, "c": 16.353}, "sites": [["Sc", "3a", 0, 0, 0], ["Mg", "6c", 0, 0, 0.3344], ["Mg", "18f", 0.0032, 0.3282, 0.216], ["Pd", "18f", -0.0008, 0.6641, 0.2842]], "relaxed_in": "r²SCAN", "starting_structure": "a calculated one from the Alexandria database"}, "values": {"mean_charges_e": {"Sc": 1.55, "Mg": 1.49, "Pd": -2.25}, "charges_of_unlike_sites_e": {"Mg1": 1.54, "Mg2": 1.48}, "mean_basin_volumes_Å3": {"Sc": 11.8, "Mg": 7.3, "Pd": 35.6}}, "ground_state": {"method": "r²SCAN", "program": "our DFT code", "energy_above_hull_meV_per_atom": 69, "magnetic_order": "none"}, "run_times": {"this_property": ["Our DFT code, r²SCAN single point with Bader charges (15 atoms, 324 k-points): 16 s on 16 vCPUs (Intel Xeon)."]}}